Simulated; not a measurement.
{"material": "amorphous SiO₂/largely crystalline HfO₂ with an oxide layer of 75% Bi and 25% La", "family": "dipole layers between amorphous silica and largely crystalline hafnia", "design": {"dopant": "La", "codopant": "Bi", "share": 75}, "added_cations_1e14_per_cm2": {"Bi": 5.44, "La": 1.81}, "method": "Learned potentials made this structure. NEP89 quenched the two films, and PET-MAD relaxed them, and then, with every mass set to 25 u, melted the middle of the stack at 5000 K, held it at 3200 K for 4.5 ps, cooled it to 1400 K in 9 ps and then to 100 K, and relaxed it. r²SCAN at 500 eV (PAW, Γ point, dipole correction) then relaxed it for up to 12 steps, towards 0.12 eV/Å. Atoms tagged 0 stayed where the potentials put them, and those tagged 2 moved as one body. The undoped stacks' and crystalline oxides' values were calculated beforehand in the DFT code, with the same PAW files. A threshold shift is the vacuum step of a blank, which is the same stack with a layer of HfO₂, less this stack's.", "check_against_measurements": "This method missed its check: for six elements, differences between mean shifts were 0.32 V off, where 0.25 was allowed and predicting no change gives 0.44. That supports a large change's direction, and not its size. The other quantities are unchecked. No measured shift was compared for Bi.", "limits": "There is no silicon channel, gate metal or fixed charge, and the layer was put at the interface by hand. The potentials have no explicit long-range electrostatics. PET-MAD's energies favour large dipoles more than r²SCAN's do, so it probably exaggerates differences between layers. The slab's free faces can set its gap. The melt's height is fixed by an assumed volume for each oxide, which the added thickness mostly repeats.", "note": "This is one small glass. Its step scatters from glass to glass by 0.6 to 1.2 V, depending on the layer, so only the mean of many is a prediction. A state's shares are as the DFT code divides it among the atoms, and another division would give other shares.", "zero_of_the_shifts": "The blank only adds HfO₂ to HfO₂, which should shift nothing, yet its vacuum step lies 0.26 ± 0.05 V from that of the stack with no layer, for an unknown cause. So the zero of these shifts is unsure by about that much, and those from the blank were mostly more negative than the measured ones.", "threshold_shift_of_all_cells_V": {"mean": -0.705, "standard_error": 0.06, "cells": 126, "mean_from_the_stack_with_no_layer": -0.448}, "r2SCAN": {"vacuum_step_hafnia_less_silica_eV": -0.705, "slab_gap_eV": 3.18, "highest_filled_state_shares": {"O": 0.85, "Si": 0.0, "Hf": 0.04, "Bi": 0.1, "La": 0.0}, "lowest_empty_state_shares": {"O": 0.46, "Si": 0.02, "Hf": 0.01, "Bi": 0.5, "La": 0.01}, "threshold_shift_V": -0.985, "largest_force_left_eV_per_angstrom": 0.095, "dopants": {"Bi": {"effective_coordination_number": 3.88, "oxygen_bond_angstrom": 2.203, "share_of_its_oxygens_on_Si": 0.5, "share_of_its_oxygens_on_Hf": 0.55}, "La": {"effective_coordination_number": 5.0, "oxygen_bond_angstrom": 2.393, "share_of_its_oxygens_on_Si": 0.36, "share_of_its_oxygens_on_Hf": 0.64}}, "Si_O_Si_bridges": 41, "oxygens_on_one_Si": 14, "O_O_bonds": 0}, "structure_from_the_learned_potentials": {"cell_angstrom": [10.5, 10.5, 30.0], "elements": "O O O O O O O O O Si O O Si Si O Si Si Si O O O O O O O Si O O O O O Si O O O O O O O O O O Si Si Si O Si O O O Si O O O Si Si O O Si Si Si O Si O Si Si O O Si O Si Si O Hf O O O O O O O Hf Hf O O O Hf Hf O Hf O O O Hf Hf O Hf O O O Hf O O O O O O Hf O O O O Hf O O Hf O Hf Hf O O O O Hf O Hf O O O O O Hf O Hf Hf O Hf Hf O Hf O Hf O O Bi O O O Bi Bi O La O O O O La Bi Bi O O Bi O O", "tags": "10010001001010111010110111011000110111100011001000000010111011111011000022212112122111212112221111111212121121222111112212211211122222122122212211111111111111111111", "positions_angstrom": [[1.221, 0.742, 10.47], [7.977, 2.748, 7.108], [0.426, 9.484, 7.69], [4.155, 0.779, 15.571], [2.584, 2.646, 5.98], [4.185, 0.449, 6.441], [9.515, 9.741, 5.503], [1.6, 5.589, 10.118], [2.039, 4.202, 8.006], [7.746, 1.691, 8.303], [1.504, 8.823, 11.364], [6.371, 1.012, 7.846], [2.594, 1.064, 9.69], [0.568, 9.525, 6.063], [1.431, 9.007, 16.771], [5.311, 5.141, 9.917], [1.611, 7.564, 12.408], [9.56, 9.828, 8.478], [6.579, 10.252, 10.324], [1.297, 8.131, 5.566], [8.691, 6.262, 10.253], [3.112, 2.458, 10.385], [8.597, 4.931, 5.866], [8.057, 6.425, 12.719], [7.564, 2.128, 9.867], [2.377, 3.137, 13.91], [0.085, 3.268, 6.478], [6.422, 4.696, 14.105], [5.623, 6.431, 10.806], [8.351, 9.051, 7.722], [9.152, 0.88, 8.308], [5.559, 10.349, 7.099], [1.308, 1.977, 14.336], [9.556, 4.412, 11.843], [2.138, 6.81, 7.742], [6.581, 1.932, 16.988], [9.776, 9.539, 10.07], [5.526, 1.681, 11.559], [1.7, 4.136, 12.817], [9.245, 4.48, 8.45], [2.243, 1.184, 8.132], [7.773, 6.522, 7.817], [9.276, 5.999, 11.763], [4.689, 7.252, 11.868], [9.147, 3.828, 6.942], [1.614, 5.299, 5.683], [4.292, 2.679, 11.51], [8.038, 7.598, 5.48], [1.598, 0.23, 5.73], [6.657, 4.666, 9.077], [1.607, 3.85, 6.488], [4.051, 5.562, 9.0], [10.165, 6.702, 6.846], [6.602, 9.758, 5.959], [6.972, 1.157, 11.056], [1.216, 6.734, 6.407], [6.257, 10.078, 14.626], [3.107, 6.898, 12.1], [5.12, 9.66, 9.928], [2.69, 1.112, 6.563], [6.816, 6.2, 13.782], [5.54, 7.12, 13.247], [0.414, 9.994, 11.165], [4.745, 8.693, 11.151], [5.061, 9.948, 15.732], [8.066, 5.465, 8.998], [4.878, 4.093, 11.062], [7.896, 0.993, 12.333], [8.619, 6.443, 6.444], [5.19, 9.317, 8.331], [2.451, 5.576, 8.754], [8.099, 9.102, 6.11], [5.556, 3.955, 22.702], [4.086, 7.455, 24.09], [2.79, 2.208, 24.465], [4.132, 5.8, 20.484], [5.232, 9.205, 24.515], [4.186, 9.085, 20.677], [8.82, 0.858, 15.16], [8.085, 3.956, 22.512], [6.993, 7.672, 18.76], [6.672, 5.705, 22.993], [1.421, 2.208, 22.99], [2.067, 2.22, 20.713], [6.986, 5.781, 20.782], [5.906, 9.706, 17.106], [1.423, 9.207, 22.987], [8.431, 6.953, 16.914], [10.484, 2.205, 24.516], [2.942, 0.307, 20.399], [4.57, 0.614, 19.263], [2.791, 9.21, 24.462], [2.789, 5.711, 24.464], [4.086, 0.455, 24.092], [8.274, 7.516, 20.387], [4.41, 3.403, 19.153], [2.946, 4.155, 20.34], [3.923, 8.767, 15.518], [4.152, 7.828, 18.479], [3.204, 3.713, 15.166], [5.606, 9.237, 19.191], [2.836, 7.457, 22.505], [1.612, 7.423, 18.814], [5.23, 5.704, 24.515], [9.549, 2.129, 20.446], [8.04, 5.708, 24.469], [7.076, 3.805, 19.02], [5.94, 2.146, 18.961], [0.306, 3.958, 22.703], [6.916, 9.173, 20.876], [0.307, 7.457, 22.702], [10.484, 9.207, 24.515], [9.336, 7.456, 24.095], [7.452, 7.136, 14.982], [6.902, 2.07, 20.858], [7.888, 0.285, 16.968], [9.464, 5.798, 20.493], [0.41, 9.212, 18.951], [4.085, 3.954, 24.093], [8.086, 0.457, 22.51], [9.564, 0.29, 18.212], [8.042, 2.208, 24.47], [8.087, 7.456, 22.511], [8.471, 3.961, 20.393], [1.618, 5.766, 20.872], [6.673, 2.207, 22.995], [9.531, 9.298, 20.514], [7.136, 0.306, 18.936], [7.156, 5.546, 17.072], [2.835, 0.457, 22.506], [5.558, 0.457, 22.703], [9.338, 0.455, 24.094], [0.307, 0.457, 22.699], [1.421, 5.708, 22.989], [3.007, 7.422, 20.384], [5.232, 2.206, 24.52], [6.674, 9.206, 22.992], [8.43, 0.492, 20.475], [5.56, 7.456, 22.702], [9.336, 3.956, 24.096], [8.041, 9.209, 24.468], [0.24, 5.735, 18.862], [2.833, 3.957, 22.508], [10.483, 5.707, 24.517], [8.068, 9.147, 14.16], [9.519, 7.626, 18.68], [1.63, 8.086, 13.937], [10.384, 10.469, 12.622], [2.067, 9.974, 14.935], [9.614, 1.826, 13.461], [1.796, 4.363, 18.697], [0.588, 2.305, 18.49], [3.82, 0.115, 9.966], [3.698, 2.523, 13.008], [9.676, 4.011, 18.738], [1.621, 9.167, 20.787], [5.333, 2.926, 15.118], [2.761, 7.352, 16.846], [5.845, 5.604, 18.803], [0.168, 6.776, 12.16], [10.177, 6.006, 16.926], [0.852, 3.798, 10.928], [1.728, 0.27, 18.819], [8.522, 8.987, 16.257]]}, "structure_after_r2SCAN": {"cell_angstrom": [10.5, 10.5, 30.0], "elements": "O O O O O O O O O Si O O Si Si O Si Si Si O O O O O O O Si O O O O O Si O O O O O O O O O O Si Si Si O Si O O O Si O O O Si Si O O Si Si Si O Si O Si Si O O Si O Si Si O Hf O O O O O O O Hf Hf O O O Hf Hf O Hf O O O Hf Hf O Hf O O O Hf O O O O O O Hf O O O O Hf O O Hf O Hf Hf O O O O Hf O Hf O O O O O Hf O Hf Hf O Hf Hf O Hf O Hf O O Bi O O O Bi Bi O La O O O O La Bi Bi O O Bi O O", "tags": "10010001001010111010110111011000110111100011001000000010111011111011000022212112122111212112221111111212121121222111112212211211122222122122212211111111111111111111", "positions_angstrom": [[1.238, 0.743, 10.463], [7.977, 2.748, 7.108], [0.426, 9.484, 7.69], [4.079, 0.884, 15.438], [2.584, 2.646, 5.98], [4.185, 0.449, 6.441], [9.515, 9.741, 5.503], [1.571, 5.599, 10.095], [2.039, 4.202, 8.006], [7.746, 1.691, 8.303], [1.498, 8.82, 11.35], [6.371, 1.012, 7.846], [2.601, 1.098, 9.687], [0.568, 9.525, 6.063], [1.358, 9.115, 16.58], [5.317, 5.159, 9.911], [1.585, 7.54, 12.372], [9.56, 9.828, 8.478], [6.552, 10.248, 10.348], [1.297, 8.131, 5.566], [8.698, 6.306, 10.208], [3.099, 2.506, 10.36], [8.597, 4.931, 5.866], [8.009, 6.465, 12.632], [7.53, 2.131, 9.856], [2.31, 3.236, 13.846], [0.085, 3.268, 6.478], [6.409, 4.745, 14.004], [5.618, 6.473, 10.764], [8.351, 9.051, 7.722], [9.152, 0.88, 8.308], [5.559, 10.349, 7.099], [1.264, 2.073, 14.304], [9.498, 4.427, 11.77], [2.138, 6.81, 7.742], [6.525, 2.03, 16.835], [9.778, 9.549, 10.066], [5.503, 1.712, 11.573], [1.61, 4.181, 12.724], [9.245, 4.48, 8.45], [2.243, 1.184, 8.132], [7.773, 6.522, 7.817], [9.246, 6.018, 11.723], [4.639, 7.256, 11.818], [9.147, 3.828, 6.942], [1.614, 5.299, 5.683], [4.273, 2.72, 11.494], [8.038, 7.598, 5.48], [1.598, 0.23, 5.73], [6.657, 4.666, 9.077], [1.607, 3.85, 6.488], [4.051, 5.562, 9.0], [10.165, 6.702, 6.846], [6.602, 9.758, 5.959], [6.935, 1.169, 11.05], [1.216, 6.734, 6.407], [6.154, 10.167, 14.415], [3.069, 6.86, 12.04], [5.099, 9.669, 9.922], [2.69, 1.112, 6.563], [6.779, 6.255, 13.699], [5.478, 7.144, 13.193], [0.422, 10.003, 11.154], [4.648, 8.701, 11.113], [4.992, 10.055, 15.56], [8.066, 5.465, 8.998], [4.887, 4.125, 11.066], [7.912, 1.009, 12.283], [8.619, 6.443, 6.444], [5.19, 9.317, 8.331], [2.451, 5.576, 8.754], [8.099, 9.102, 6.11], [5.466, 4.045, 22.507], [3.996, 7.546, 23.894], [2.7, 2.299, 24.269], [4.048, 5.893, 20.294], [5.143, 9.295, 24.32], [4.109, 9.172, 20.5], [8.772, 0.935, 15.033], [7.995, 4.047, 22.317], [6.902, 7.748, 18.569], [6.582, 5.795, 22.798], [1.332, 2.298, 22.794], [1.981, 2.31, 20.516], [6.893, 5.881, 20.585], [5.847, 9.809, 16.923], [1.333, 9.297, 22.792], [8.341, 7.05, 16.754], [10.394, 2.295, 24.321], [2.868, 0.388, 20.212], [4.492, 0.692, 19.077], [2.701, 9.3, 24.267], [2.699, 5.801, 24.268], [3.996, 0.545, 23.897], [8.19, 7.613, 20.201], [4.314, 3.442, 19.011], [2.859, 4.252, 20.153], [3.865, 8.865, 15.356], [4.045, 7.952, 18.283], [3.124, 3.906, 15.057], [5.518, 9.326, 19.002], [2.746, 7.547, 22.31], [1.526, 7.508, 18.608], [5.141, 5.795, 24.32], [9.458, 2.23, 20.279], [7.95, 5.798, 24.274], [6.973, 3.902, 18.853], [5.863, 2.22, 18.81], [0.216, 4.048, 22.508], [6.832, 9.264, 20.682], [0.217, 7.548, 22.507], [10.394, 9.297, 24.32], [9.247, 7.547, 23.9], [7.388, 7.231, 14.863], [6.811, 2.149, 20.675], [7.833, 0.385, 16.828], [9.373, 5.896, 20.301], [0.337, 9.299, 18.764], [3.995, 4.044, 23.898], [7.996, 0.547, 22.315], [9.509, 0.386, 18.052], [7.952, 2.299, 24.275], [7.997, 7.546, 22.316], [8.386, 4.063, 20.204], [1.525, 5.858, 20.67], [6.583, 2.297, 22.8], [9.456, 9.389, 20.334], [7.066, 0.393, 18.767], [7.096, 5.612, 16.904], [2.746, 0.547, 22.311], [5.468, 0.547, 22.508], [9.248, 0.546, 23.898], [0.217, 0.547, 22.504], [1.331, 5.798, 22.794], [2.923, 7.515, 20.188], [5.142, 2.296, 24.324], [6.584, 9.296, 22.797], [8.362, 0.578, 20.302], [5.47, 7.546, 22.506], [9.246, 4.046, 23.901], [7.952, 9.299, 24.272], [0.154, 5.821, 18.669], [2.743, 4.047, 22.313], [10.393, 5.797, 24.322], [7.993, 9.272, 14.009], [9.437, 7.724, 18.503], [1.609, 8.044, 13.902], [10.401, 10.51, 12.601], [2.023, 10.03, 14.75], [9.618, 1.906, 13.394], [1.727, 4.47, 18.495], [0.52, 2.384, 18.365], [3.851, 0.182, 9.943], [3.628, 2.592, 12.968], [9.589, 4.106, 18.551], [1.542, 9.25, 20.589], [5.248, 3.054, 15.068], [2.673, 7.428, 16.647], [5.758, 5.688, 18.602], [0.136, 6.781, 12.114], [10.092, 6.117, 16.732], [0.79, 3.807, 10.844], [1.665, 0.348, 18.632], [8.434, 9.092, 16.11]]}, "run_times": ["melt and quench of 2 cells with the learned potential PET-MAD, 64 runs (164 atoms): 2,636 to 8,797 s each on 4 vCPUs (AMD EPYC, Intel Xeon).", "r²SCAN relaxation, 127 runs (164 atoms): 116 to 1,249 s each on 16 vCPUs (AMD EPYC, Intel Xeon).", "HSE06 single point, 4 runs (164 atoms): 659 to 1,110 s each on 16 vCPUs (Intel Xeon)."]}